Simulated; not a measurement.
{"formula": "Y8Au3Te4Se", "space_group": "R-3m", "property": "Mössbauer parameters", "of": {"nucleus": "197Au"}, "method": {"name": "r²SCAN+rVV10", "program": "dft", "known_error": "Those of linear gold(I) were 11 to 38% too small, and those of square-planar gold(III) up to 1.9 mm/s off, most of all where the measured one is near zero."}, "notes": ["Spin–orbit coupling is left out, which can move the gradients at and beside Au and Te. In our tests it moved some heavy elements' by next to nothing, and Bi's in Bi₂Se₃ by over half.", "The line was fitted to shifts from −1.47 to +2.45 mm/s, so one outside that range may be further off."], "structure": {"cell": {"a": 8.358, "c": 21.624}, "sites": [["Y", "6c", 0, 0, 0.2415], ["Y", "18h", 0.1649, 0.8351, 0.0908], ["Au", "9d", 0.5, 0, 0.5], ["Te", "3a", 0, 0, 0], ["Te", "9e", 0.5, 0, 0], ["Se", "3b", 0, 0, 0.5]], "relaxed_in": "r²SCAN+rVV10", "starting_structure": "a calculated one from the Alexandria database"}, "values": {"sites": {"Au": {"isomer_shift_mm_per_s": null, "quadrupole_splitting_mm_per_s": 2.14, "Vzz_1e21_V_per_m2": 18.9, "asymmetry": 0.65, "Vzz_axis": "at 26° to its shortest bond (to Y)"}}}, "ground_state": {"method": "r²SCAN+rVV10", "program": "dft", "energy_above_hull_meV_per_atom": 55, "magnetic_order": "none"}, "notes_on_the_results": {"notes": ["The parameters are for atoms at rest. Velocities are for the γ ray of 77.3 keV. The splitting has the sign of eQVzz, for the ground level's tabulated quadrupole moment Q of +547 mb (Stone, IAEA, INDC(NDS)-0833, 2021).", "At Au the isomer shift comes out as +8.20 mm/s.", "By Löwdin's projections in the DFT code, Au's d orbitals hold 9.55 electrons, and dxy + dx²−y² − (dxz + dyz)/2 − dz² is 0.00, with z along the axis of Vzz. These counts move charge from anions to cations, so they compare only between sites with like neighbours, and to about 0.03 electron. A positive imbalance makes Vzz more positive, but uneven p orbitals, which aren't counted, often outweigh it.", "The isomer shift is against a source in Pt, from the density at the nucleus by a straight line that is fitted to the measured shifts of 12 sites. It misses those by nearly a fifth of their range, so the shift isn't given as a value."]}, "run_times": {"this_property": ["r²SCAN+rVV10 single point with electric field gradients (16 atoms, 448 k-points): 1.9 min on 4 vCPUs (Intel Xeon).", "r²SCAN+rVV10 single point with electric field gradients on a coarser k-mesh as a check (16 atoms, 6×6×6 k-mesh): 44 s on 4 vCPUs (Intel Xeon).", "r²SCAN+rVV10 single point (16 atoms, 8×8×8 k-mesh): 34 s on 16 vCPUs (AMD EPYC).", "Together these used 19 vCPU-minutes."]}}